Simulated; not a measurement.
{"formula": "Ca3N2", "space_group": "R-3c", "property": "point defect", "of": {"defect": "S on N's site"}, "method": {"name": "r²SCAN supercell at one k-point, searched from several starting structures in PBEsol, relaxed in VASP, given its energies by single points in our DFT code, corrected for its size, and set against HSE06's band edges", "program": "VASP 6.6.1 for the supercells' structures, with our DFT code for their energies, our DFT code for the band edges and the permittivity, and pydefect 0.10.1 for the correction", "known_error": "Twenty donors' levels were 0.15 eV from measured ones on average, but the seven deeper than 0.1 eV were 0.4 off and the worst 1.4; formation energies were 0.5 eV off for Schottky and Frenkel pairs, nearly all in halides, and a like calculation of neutral oxygen vacancies was 0.8 eV off. All those tests but the oxygen vacancies' had VASP's energies for the supercells, and not our DFT code's. The cells weren't relaxed again in our DFT code, which would usually change the energies only slightly."}, "notes": ["Charges from +1 to −1 were calculated, in a supercell of 60 atoms whose images lie 10.9 Å apart. There, at one mean-value k-point, away from Γ, VASP relaxed ten defect structures with PBEsol, and then, with r²SCAN, the best at each charge that the defect held. A relaxation stops, often at its first step in the second functional, once it is predicted to gain under 4 meV more in the first or 8 meV in the second, and that gain is counted. One that runs out of steps may have up to 50 meV left. The size correction (after Kumagai and Oba) uses a static permittivity of 13 to 20 by axis.", "Only the nearest neighbours are listed, so longer bonds may be left out.", "The remaining notes are on the crystal's structure and ground state.", "A real form can lie above another if it is made at high pressure or temperature. DFT can also misrank two forms, as r²SCAN puts rutile above anatase, and hcp Co above bcc.", "The gap in r²SCAN is typically 20 to 30% too narrow, by our tests."], "caution": "Some of these results are doubtful; see the notes after them.", "values": {"host_band_gap_eV": 1.72, "stable_charges": [1, 0], "further_charges_may_be_stable": true, "transition_levels": [{"charges": "+1/0", "above_valence_band_eV": 1.7, "below_conduction_band_eV": 0.02, "kind": "shallow donor"}], "formation_energy_with_fermi_level_at_valence_band_top_eV": {"+1": -0.56, "0": 1.13}, "formation_energy_with_fermi_level_in_mid_gap_eV": 0.29, "growth_for_these_energies": {"favours_the_defect": "most", "chemical_potentials_from_elements_at_0_K_eV": {"S": -4.22, "N": -1.28}, "in_equilibrium_with": ["solid Ca₂N from the Materials Project", "solid CaS from the Materials Project"]}}, "structure": {"cell": {"a": 6.162, "c": 16.507}, "sites": [["Ca", "18e", 0.2991, 0, 0.25], ["N", "12c", 0, 0, 0.1461]], "relaxed_in": "r²SCAN", "starting_structure": "a calculated one from the Materials Project"}, "ground_state": {"method": "r²SCAN", "program": "our DFT code", "energy_above_hull_meV_per_atom": 17, "magnetic_order": "none"}, "notes_on_the_results": {"notes": ["Aligned by the mean electrostatic potential, HSE06's valence-band top lies 0.50 eV below r²SCAN's, and its conduction-band bottom 0.01 eV above r²SCAN's, whose gap is 1.21 eV with the supercell's settings. Unless it is said below, a deep level stays put while those edges move, so its depth changes by that edge's shift.", "The formation energies and levels are from single points in our DFT code with r²SCAN, at the same k-point, on the structures that VASP relaxed: the perfect cell's and the defect's at a charge of +1. The elements' energies are our DFT code's too, as the chemical potentials are. The structures, the spins, the orbitals that decide which states count and the band masses are VASP's. So are r²SCAN's own gap and band edges above.", "The level (+1/0) is shallow: no deeper state of its electron was found by a search that began in PBEsol, and a hydrogen-like model with a calculated band mass of 0.3 free-electron masses binds it by roughly 0.018 eV.", "At a charge of +1, it has 6 Ca at 2.64 to 2.82 Å, where N had 6 Ca at 2.40 to 2.52 Å.", "At a charge of −1 the extra electrons spread widely from each of the search's usual starting structures that settled in PBEsol, whose conduction band lies too low. So four distorted starting structures were relaxed again at a k-point where that band lies 0.52 eV higher. None gave a settled structure with those electrons localised in the gap. A DX centre isn't ruled out.", "N₂ is taken as no richer than at 1000 K and 1 bar, and all else is at 0 K. With the Fermi level less than 0.56 eV above the valence-band top its energy is below zero, so it would form until it had pushed the Fermi level back.", "The remaining notes are on the crystal's structure and ground state.", "The crystal lies 17 meV per atom above another structure of this formula, one from the Materials Project in space group Ia-3."]}, "run_times": {"this_property": ["Our DFT code, r²SCAN single point (10 atoms, 4×4×4 k-mesh): 5 s on 4 vCPUs (Intel Xeon 6975P-C).", "Our DFT code, HSE06 single point with band energies (10 atoms, 108 k-points, bands at 1 k-point): 48 s on 16 vCPUs (Intel Xeon).", "Our DFT code, r²SCAN single point with band energies (10 atoms, 100 k-points, bands at 4 k-points): 6 s on 4 vCPUs (Intel Xeon).", "Our DFT code, r²SCAN DFPT Γ-point phonons, permittivity and Born charges with their ground state (10 atoms, 5×5×5 k-mesh, further k-points of its own for the field's response): 27 s on 16 vCPUs (AMD EPYC).", "pydefect, finite-size charge corrections, 9 runs: 2 to 3 s each on 4 vCPUs, summing to 20 s.", "Our DFT code, r²SCAN single point, 2 runs (60 atoms, 1 k-point): 19 s and 22 s (charged cell) on 4 vCPUs (Intel Xeon).", "Its runs, timed or not, include those on the perfect crystal, and any on an element, but not those behind its hull of competing phases."]}}